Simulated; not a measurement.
{"formula": "K5ThF9", "space_group": "Cmc2_1", "property": "electronic permittivity and Born charges", "method": {"name": "HSE06 perturbation theory, with the ions held, on the structure from r²SCAN", "program": "dft", "known_error": "In our tests of HSE06 on 19 crystals without moments, the electronic permittivity was typically 2% from the measured one, and at worst 35% too low."}, "notes": ["The indices and the reflectance, at normal incidence, hold well below the gap and above the vibrations, and the polarisability is by Clausius and Mossotti's relation. A single permittivity is a mean over directions, and the single index and the reflectance follow from the mean electronic permittivity. The principal indices are listed lowest first, and the birefringence is their spread.", "Tensors have x along a and y in the plane of a and b, and a Born tensor is that of the atom at its site's listed position, with a row for each direction of the field. An element's sites are numbered in the structure's order.", "The structure's stability wasn't tested in HSE06.", "The values leave out spin–orbit coupling.", "The remaining notes are on the crystal's structure and ground state.", "The gap of a halide in r²SCAN is typically 25 to 35% too narrow, by our tests."], "values": {"electronic_permittivity": 2.0, "refractive_index": 1.42, "principal_refractive_indices": [1.409, 1.417, 1.422], "birefringence": 0.013, "reflectance_below_the_gap": 0.03, "electronic_polarisability_Å3_per_formula_unit": 15.8, "electronic_permittivity_tensor": [[2.01, 0, 0], [0, 2.02, 0], [0, 0, 1.98]], "born_charges_e": [{"site": "K1", "mean": 1.18, "tensor": [[1.34, 0, 0], [0, 1.11, 0.01], [0, 0.02, 1.1]]}, {"site": "K2", "mean": 1.16, "tensor": [[1.19, -0.02, -0.12], [-0.02, 1.15, 0.01], [-0.16, 0, 1.15]]}, {"site": "K3", "mean": 1.17, "tensor": [[1.18, -0.08, -0.09], [-0.09, 1.23, 0.03], [-0.1, 0.02, 1.1]]}, {"site": "Th", "mean": 4.67, "tensor": [[4.57, 0, 0], [0, 4.93, -0.05], [0, -0.06, 4.52]]}, {"site": "F1", "mean": -1.13, "tensor": [[-1.21, 0, 0], [0, -1.1, -0.07], [0, -0.06, -1.1]]}, {"site": "F2", "mean": -1.19, "tensor": [[-0.94, 0, 0], [0, -1.68, -0.1], [0, -0.09, -0.94]]}, {"site": "F3", "mean": -1.16, "tensor": [[-0.96, 0, 0], [0, -1.08, 0.3], [0, 0.29, -1.45]]}, {"site": "F4", "mean": -1.17, "tensor": [[-0.89, 0, 0], [0, -0.89, -0.13], [0, -0.13, -1.72]]}, {"site": "F5", "mean": -1.17, "tensor": [[-0.93, 0, 0], [0, -1.29, -0.48], [0, -0.46, -1.3]]}, {"site": "F6", "mean": -1.19, "tensor": [[-1.25, -0.49, 0.19], [-0.49, -1.37, 0.24], [0.19, 0.25, -0.95]]}, {"site": "F7", "mean": -1.16, "tensor": [[-1.62, 0.23, 0.05], [0.23, -1.01, -0.04], [0.07, -0.05, -0.85]]}]}, "measured": ["Measured on K5ThF9 (phase not stated): refractive index 1.403 (at 589 nm, middle principal value).", "Measured on K5ThF9 (phase not stated): refractive index 1.397 (at 589 nm, least principal value)."], "structure": {"cell": {"a": 7.865, "b": 12.745, "c": 10.553}, "sites": [["K", "4a", 0, 0.0779, 0], ["K", "8b", 0.2406, 0.1398, 0.3432], ["K", "8b", 0.2487, 0.3979, 0.1895], ["Th", "4a", 0, 0.338, 0.5421], ["F", "4a", 0, 0.0204, 0.2503], ["F", "4a", 0, 0.1495, 0.5143], ["F", "4a", 0, 0.2503, 0.7439], ["F", "4a", 0, 0.3021, 0.3279], ["F", "4a", 0, 0.4576, 0.7064], ["F", "8b", 0.1833, 0.4713, 0.4739], ["F", "8b", 0.2246, 0.2222, 0.0609]], "relaxed_in": "r²SCAN", "starting_structure": "a measured one from the Crystallography Open Database"}, "ground_state": {"method": "r²SCAN", "program": "dft", "energy_above_hull_meV_per_atom": 3, "magnetic_order": "none"}, "run_times": {"this_property": ["HSE06 single point (30 atoms, 8 k-points): 44 s on 16 vCPUs (Intel Xeon).", "HSE06 DFPT permittivity and Born charges with their ground state (30 atoms, 8 k-points, further k-points of its own for the field's response): 91 s on 32 vCPUs (Intel Xeon).", "Together these used 60 vCPU-minutes."]}}